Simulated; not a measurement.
{"film": "ZrAl3", "face": "D0₂₃-ZrAl₃(110)", "precursor": "Zr(CH3O)(MeCp)2(CH3)", "co_reactants": ["Al(CH3CH(CH2)CH3)3"], "abbreviations": {"CH3CH(CH2)CH3": "isobutyl, C4H9", "MeCpH": "1-methylcyclopentadiene, C6H8", "MeCp": "methylcyclopentadienyl, C6H7"}, "about": "A calculated cycle of thermal atomic layer deposition (ALD), in growth on one face of the film itself, so it says nothing of nucleation on another material. Its values are calculated, and use a measurement only where they say so. The precursor and the process may never have been tried, and volatility wasn't calculated. * marks an adsorbed species, (g) a gas and (s) a solid. Formulas show which atoms are joined, and no multiple bonds.", "caveat": "In rev-vdW-DF2's tests of this slab with Cl, CO and an adatom, a finer k-mesh than the energies' moved an energy of adsorption by up to 0.03 eV (1.9%), a wider cell (where the site was the same) by 0.01 eV (0.7%), and more held layers by 0.05 eV (3.6%), where the percentages are of those energies' mean size. The film is taken to be this form of the crystal, though it may grow in another, or be amorphous.", "series": ["Thermal ALD on D0₂₃-ZrAl₃(110) with Al(CH3CH(CH2)CH3)3, in which the metal's precursor changes", "Thermal ALD on D0₂₃-ZrAl₃(110) from Zr(CH3O)(MeCp)2(CH3), in which the co-reactant changes", "Thermal ALD from Zr(CH3O)(MeCp)2(CH3) and Al(CH3CH(CH2)CH3)3, in which the film or its face changes"], "conditions": "Zr(CH3O)(MeCp)2(CH3) at 10 Pa for 2 s, then Al(CH3CH(CH2)CH3)3 at 100 Pa for 10 s, each followed by 5 s in vacuum.", "method": {"slab": "The slab was cut from the crystal at rev-vdW-DF2's lattice (a = 4.007, c = 17.296 Å), and is 8.6 Å thick, with its lowest 57% of atoms held and Al outermost. In rev-vdW-DF2 it had the lowest surface energy of 26 endings of 5 low-index faces that aren't polar, each in its smallest cell, at chemical potentials midway between those of the film's equilibria with its two neighbouring solids.", "dft": "Plane-wave PAW DFT in our DFT code. Each adsorbed fragment and each step was calculated alone on a slab about 11 to 14 Å wide. Learned potentials proposed poses and paths, and rev-vdW-DF2 gave the structures and the adsorbates' harmonic vibrations. r²SCAN+rVV10, optB88-vdW and RPBE are single points on those. optB88-vdW is close kin to rev-vdW-DF2, so their agreement shows little. RPBE has no dispersion, and can leave a molecule unbound on those structures, which acts as a false barrier to its landing, so its kinetics means little for bulky precursors.", "network": "The steps were listed by rule: the loss of each ligand, the scissions of small fragments, chosen transfers of H and of ligands, and the ways to volatile products. A step outside that list may be faster. A metal complex or silane that any of our cycles doses is taken only in the pose in which it lands, even where a step makes it on the face. Some have a form that is lower by 0.2 to about 2 eV, so such a step can be far too slow. A larger ligand breaks down only by the one or two routes that a rough search with the learned potential PET-MAD found easiest, and takes H in one order. That choice matters: for one Ru precursor, adding other cycles' carbon fragments cut the growth 7 to 600 times, and the precursor's own deposition thousands of times. The co-reactant by itself runs on all this cycle's steps, which depend on the precursor's ligands, so its own deposit, and whether growth counts as self-limited, can differ greatly between cycles on one face.", "rates": "Harmonic transition-state theory, on the adsorbates' own modes less a saddle's lowest, with those under 50 cm⁻¹ raised to that, and ideal gases with their full entropy. There's no tunnelling, and equivalent paths count once. Diffusion and a molecule's landing in its adsorbed state are assumed to have no barrier. An atom joins or leaves a solid, with no barrier, as a bare adatom. On a flat face a lone one usually lies well above the solid, so the last ligand may leave more easily at a real step or island. A metal atom can also do so with one of the face's O, as at a kink, and in a further run with one halogen. Either can give etching, which may or may not be real. Where DFT's layers of a compound film's own elements, or of Al or Zn, gather into islands, atoms also pass straight between those and the solids, which can speed etching as well as growth, though a step's values are a lone adatom's. Other atoms first have to leave theirs.", "simulation": "Our own mean-field rate equations, with 15 sites a nm² and nothing fitted to measurements, ran from the clean face for up to 100 cycles. Residues can go on building up for thousands, so even a growth that isn't marked as still changing may later fall, or stop. By-products never return, one with a metal, Si or B but no C or H leaves no faster than its vapour pressure in that functional allows (where it isn't also a reactant, and the calculated solids and 100 Pa of O2 can make it up; RPBE's is often many powers of ten above the others', and can give false etching), and the face keeps its structure. In a cycle, residues stay on top and block the face, and a solid that their chemical potentials favour is only noted. The precursor was also run by itself, on the steps that all its cycles on this face share, and once more with its metal's carbides, nitrides, oxides and phosphides free to grow and one atomic layer of the film within reach. Any carbon of its own can also become graphite, with no barrier, in a third such run, and in no other. In those three its own O, and its N except on a nitride, are crowded as its other fragments are. No other solid has a surface of its own, so the model can miss the growth of an oxide that ends a real window. The cycles ended sooner only where they repeated exactly, or were very slow to integrate. Any others are marked as still changing if their deposit varied by over 5% plus 0.005 atoms a nm² in the last 30, unless they swing. A swing's mean can depend on the time steps. The metal and each calculated compound of the film's two elements can grow, with no barrier to nucleation or to mixing, though a bare metal atom reaches a compound only through its pure solid, and one atomic layer of the earlier film can react in each cycle, or in the whole of a reactant's run by itself. Many windows rest on that depth. Bare foreign adatoms that are under 1e-20 a site name no solid, unless the face also holds islands of them, or bare carbon chains.", "crowding": "A fragment's binding weakens as in DFT's layers of it, or of one with the same two or more atoms other than H, and steeply beyond the densest, which a small cell can make too sharp for a large ligand. Any other, and NH3, is raised by the layer's spreading pressure times its van der Waals footprint, and if it's volatile by at most its binding. Any attraction in DFT's layers is left out, unless single atoms gather into islands. A gas with a calculated vapour pressure counts as volatile above 1e-4 Pa, a sharp switch that can itself start or stop the growth. Only this cycle's own layers lend their curves, so another cycle on this face may crowd the same fragment differently. A molecule that may lie on top of the layer takes almost no room, so one that evaporates slowly can pile up past a layer. A metal complex's saddle is raised as its reactants are, and any other by the mean of its two sides. There are no hydrogen bonds between unlike species, so NH3 and H2O are hindered too much. In 5678 of our rev-vdW-DF2 calculations of a fragment or a saddle in a layer of another, made after this rule was chosen, the mean rise was 0.52 eV, and 0.80 eV by this rule, whose mean error was 0.50 eV (77% of the rises' mean size). 40% of those layers were of O, CO, Cl or F, and 75% on pure metals. A full layer can jam, since a step's products need their whole size in it, which can give a false lack of growth. Growth can be very sensitive to those sizes: making one residue 7% smaller cut one cycle's a hundredfold, and giving fragments that differ only in H their own sizes, in place of one, moved some onsets by over 200 K, in several functionals alike. The model also assumes that H crowds only H, that bare metal atoms crowd only each other, that a co-reactant's own O, N, halogen, Si, B, Al or Zn species crowd only each other (but for O beside a halide or oxide precursor), and that all the rest crowd each other. In DFT's layers those groups do crowd each other. The assumption stands in for a real layer's defects and for reactions on top of it, so the groups' amounts can add up to more than a real face holds. One further run has a single group. Where a layer was calculated in two cells, and its lone fragment binds more strongly in the wider one than in the narrower, that gain is left out, as is any smaller repulsion."}, "checks_against_measurements": ["This model missed our pass mark against published processes (70% of each outcome right, and temperatures within 50 K, better than guessing their median and 75% in order). So did an earlier version, whose cases guided its changes. It ran at its own doses, on flat faces, and is fitted to no case, but wasn't built blind to any. Growth counted, self-limited or not, at any temperature that the paper tried, unless one foreign solid stayed favoured. The figures are rev-vdW-DF2's. Its new cases are too few for a pass. Of 6 processes that grew the metal, it grew it in 3, but all of those are just old cases with one more dose. In 6 that grew an oxide or a nitride, it grew no metal, but nothing else either. For 7 precursors, its temperatures of decomposition were a mean 219 K from the published ones (42% of the absolute temperature; +162 K with its sign), or 120 K (23%; +40 K) if their carbon can become graphite, against 85 K for guessing their median. Many of the published ones are only upper bounds, and one is disputed. On the old cases, which are no test of the changes, it grew the metal in 19 of the 24 that did (RPBE in 4, and rev-vdW-DF2 in 2 if every adsorbate crowds every other), and wrongly in 3 of the 11 that didn't. It was off by 78 K (16%; +58 K) in 18 lowest reported temperatures of growth, against 47 K for guessing, and by 267 K (50%; +255 K) in 8 of decomposition, or 126 K (24%; +37 K) with graphite, against 86 K. Temperatures outside 50 to 650 °C count as those ends, and without graphite 9 of the 15 precursors didn't decompose below 650 °C. Most of the processes that grew the metal burn the ligands of Ru, Rh or Ir, and none confirms the model's growth from a chloride, or of a silicide or an aluminide.", "The model also missed our pass mark on published processes for Co, Cu, Ni, Pt, W and four nitrides, with no silicide or aluminide among them. They were listed beforehand, but the model was then changed after runs on closely related cycles, and a few weren't calculated. In rev-vdW-DF2 it grew the metal in 13 of 15 that did (7 if every adsorbate crowds every other, and 4 in RPBE), though two of those were only a Cu precursor's own decomposition. The count stayed at 13 until more of nitrogen's steps were added, which made it 14, but that came after these results had been seen, so the gain is no test. It grew the metal in just 2 of 12 more that had been set aside as poorer tests. It grew a conducting nitride in 2 of 10 that did, and only from 450 °C. Of 28 that gave an oxide, another nitride or nothing, it wrongly grew the conductor in 11 (4 with that crowding), and nothing in 14. With O₂ or O₃ as the only co-reactant, all 12 processes of Co, Cu, Ni and W really gave oxides, but it gave the metal in 7. It was off by a mean 122 K (23% of the absolute temperature; +89 K with its sign) in 11 lowest reported temperatures of growth, most of all on the nitrides, against 79 K for guessing their median. In 11 temperatures of decomposition, many only bounds and none on Cu or Ni, it was off by 264 K (51%; +264 K), or 135 K (26%; +84 K) with graphite, against 66 K. Those figures count as 650 °C the 2 that didn't grow below that, and the 7 that didn't decompose (1 with graphite).", "Against the tabulated enthalpies of 26 whole reactions of 12 precursors (halides, carbonyls and RuO₄), for each molecule of precursor, the mean absolute error was 1.57 eV (47% of the mean size) in rev-vdW-DF2, 1.59 (47%) in r²SCAN+rVV10, 1.94 (57%) in optB88-vdW and 1.76 (52%) in RPBE. Every one was too far uphill in every method, so the methods' spread doesn't show this error. VASP repeated three of them in all but RPBE, and was a further 0.05 to 0.36 eV uphill (2% to 13% of the error). In rev-vdW-DF2, 93 differences between them of over 0.3 eV (5.1 on average) were 15% off, and 95% had the right sign. So rev-vdW-DF2 missed our pass mark (0.5 eV and 15%). For 3 that burn two precursors' ligands, the mean absolute error was 5.53 eV (8.9% of the mean size) in rev-vdW-DF2, 4.46 (7.1%) in r²SCAN+rVV10, 5.67 (9.1%) in optB88-vdW and 4.88 (7.8%) in RPBE. So rev-vdW-DF2 missed our pass mark (the same).", "Against 15 barriers of small molecules on Ru, Rh, Ir and NiAl, derived from measurements (three are those of functionals that match molecular beams, one of them RPBE), the mean absolute error was 0.41 eV (46% of the mean size) in rev-vdW-DF2, 0.50 (55%) in r²SCAN+rVV10, 0.35 (39%) in optB88-vdW and 0.16 (18%) in RPBE. On average rev-vdW-DF2 put the 7 from the gas 0.56 eV (77%) too low, the 5 splittings on the surface 0.29 eV (31%) too low and the 3 recombinations 0.28 eV (22%) too high. In rev-vdW-DF2, 29 differences between them of over 0.2 eV (0.87 on average) were 58% off, and 86% had the right sign. So rev-vdW-DF2 missed our pass mark (0.2 eV and 25%, with differences under 50% off and 85% right in sign). RPBE met it. Trends between faces are barely tested. No measured case had a halogen, a precursor or a large ligand, or was on Mo or a silicide.", "Against 9 binding energies of H, O and small molecules on Ru, Rh and Ir, derived from measurements, the mean absolute error was 0.33 eV (29% of the mean size) in rev-vdW-DF2, 0.49 (43%) in r²SCAN+rVV10, 0.33 (29%) in optB88-vdW and 0.29 (25%) in RPBE. In rev-vdW-DF2, all of them were too strong. RPBE's error is mostly that of NH₃ and two alkanes, which it binds too weakly or not at all. In rev-vdW-DF2, 7 differences between them of over 0.2 eV (0.61 on average) were 25% off, and 100% had the right sign. So rev-vdW-DF2 missed our pass mark (0.2 eV and 25%, with differences under 50% off and 85% right in sign). Trends between faces are barely tested. No measured case had a halogen, a precursor or a large ligand, or was on Mo or a compound."], "this_network": {"fragments": 101, "steps": {"with a saddle": 140, "with no saddle on their lowest proposed path": 11, "with an estimated top": 3, "dropped, since a fragment of theirs falls apart by itself": 1}, "layers": 15}, "how_steps_are_given": "Each functional's list is the reaction energy and the barrier (electronic, in eV), and log10 of the rate constant per second at 200, 300 and 400 °C. All are for the bare face, and count from reactants that lie apart, so crowding changes them. A rate is the constant times each reactant's coverage, and a landing's is for one site at its dose's pressure. The bonds and the prefactor are rev-vdW-DF2's, and the prefactor goes with the electronic barrier at 300 °C. The lists of fastest steps rank only scissions, chosen transfers and desorption, and not additions or most other reverse steps, which may be faster.", "cycle": {"simulation": "rev-vdW-DF2's at 400 °C", "outcome": "the cycles deposit an excess of the co-reactant's metal, with solid C favoured; the co-reactant by itself, from the clean face, goes on depositing its own metal", "route": "A closed route for one unit of film, which doesn't run at any useful rate. It's pieced together from the commonest steps in any of that simulation's cycles, with a preference for taking up a co-reactant and for ordinary by-products. It builds more of a large ligand than it takes up, by running that ligand's breakdown backwards. That is unlikely to be real, as the listed steps can make few other large molecules.", "net": {"reaction": "Zr(CH3O)(MeCp)2(CH3)(g) + 25/6 Al(CH3CH(CH2)CH3)3(g) → ZrAl3(s) + 7/6 Al(MeCp)(g) + cyclo[C(CH2)CHCHCHCH](g) + 25/4 CH3CH(CH3)CH3(g) + 25/4 CH3C(CH2)CH3(g) + CO(g) + 35/12 H2(g)", "electronic energy, and free energy at 200, 300 and 400 °C with each gas at 1 bar, in eV": {"rev-vdW-DF2": [5.76, -4.58, -6.5, -8.41], "r²SCAN+rVV10": [6.85, -3.49, -5.42, -7.33], "optB88-vdW": [6.51, -3.83, -5.76, -7.67], "RPBE": [2.47, -7.87, -9.8, -11.71]}, "agreement": "The functionals agree on the sign at 300 °C, where they differ by up to 4.38 eV, or 64% of its mean size."}, "doses": [{"dose": "Zr(CH3O)(MeCp)2(CH3)", "sum": "Zr(CH3O)(MeCp)2(CH3)(g) + 25/6 Al* → ZrAl3(s) + 7/6 Al(MeCp)(g) + cyclo[C(CH2)CHCHCHCH](g) + CO(g) + 35/12 H2(g)", "steps": [{"step": "Zr(CH3O)(MeCp)2(CH3)(g) → Zr(CH3O)(MeCp)2(CH3)*", "rev-vdW-DF2": [-1.31, 0.0, 3.7, 3.6, 3.6], "r²SCAN+rVV10": [-1.42, 0.0, 3.7, 3.6, 3.6], "optB88-vdW": [-1.47, 0.0, 3.7, 3.6, 3.6], "RPBE": [0.22, 0.22, -6.5, -5.9, -5.4]}, {"step": "Zr(CH3O)(MeCp)2(CH3)* → Zr(CH3O)(MeCp)2* + CH3*", "rev-vdW-DF2": [-0.73, 0.44, 8.7, 9.4, 10.0], "r²SCAN+rVV10": [-0.66, 0.48, 8.2, 9.0, 9.6], "optB88-vdW": [-0.71, 0.47, 8.3, 9.2, 9.8], "RPBE": [-0.73, 0.58, 7.1, 8.2, 8.9], "bonds_at_the_saddle": "Zr–C 3.28 Å", "log10_prefactor": 13.3}, {"step": "Zr(CH3O)(MeCp)2* → Zr(CH3O)(MeCp)* + (MeCp)*", "note": "Its lowest proposed path had no saddle. Any further barrier is the height of a pose on that path over the lowest one.", "rev-vdW-DF2": [-0.26, 0.59, 8.0, 9.1, 9.9], "r²SCAN+rVV10": [-0.3, 0.57, 8.2, 9.3, 10.1], "optB88-vdW": [-0.16, 0.71, 6.7, 8.1, 9.0], "RPBE": [-0.29, 0.88, 4.9, 6.5, 7.7], "log10_prefactor": 14.3}, {"step": "Zr(CH3O)(MeCp)* → Zr(MeCp)* + CH3O*", "rev-vdW-DF2": [-0.09, 0.82, 4.3, 5.8, 6.9], "r²SCAN+rVV10": [-0.08, 0.93, 3.1, 4.8, 6.0], "optB88-vdW": [-0.08, 0.83, 4.2, 5.7, 6.8], "RPBE": [-0.27, 0.74, 5.1, 6.5, 7.5], "bonds_at_the_saddle": "Zr–O 3.01 Å", "log10_prefactor": 13.0}, {"step": "Zr(MeCp)* → Zr(cyclo[C(CH2)CHCHCHCH])* + H*", "rev-vdW-DF2": [0.27, 0.93, 3.8, 5.2, 6.3], "r²SCAN+rVV10": [0.26, 1.0, 3.0, 4.6, 5.7], "optB88-vdW": [0.31, 1.0, 3.0, 4.6, 5.8], "RPBE": [0.44, 1.11, 1.8, 3.7, 4.9], "bonds_at_the_saddle": "C–H 1.66 Å", "log10_prefactor": 13.4}, {"step": "Zr(cyclo[C(CH2)CHCHCHCH])* → Zr* + cyclo[C(CH2)CHCHCHCH]*", "rev-vdW-DF2": [1.98, 2.56, -13.9, -9.3, -6.0], "r²SCAN+rVV10": [2.1, 2.77, -16.2, -11.2, -7.6], "optB88-vdW": [1.94, 2.48, -13.1, -8.6, -5.4], "RPBE": [2.01, 2.68, -15.2, -10.3, -6.9], "bonds_at_the_saddle": "Zr–C 3.39 Å", "log10_prefactor": 13.2}, {"step": "cyclo[C(CH2)CHCHCHCH]* → cyclo[C(CH2)CHCHCHCH](g)", "rev-vdW-DF2": [1.98, 1.98, -3.5, 0.1, 2.5], "r²SCAN+rVV10": [2.1, 2.1, -4.8, -1.0, 1.6], "optB88-vdW": [1.96, 1.96, -3.3, 0.2, 2.7], "RPBE": [0.99, 0.99, 7.0, 8.7, 9.9], "log10_prefactor": 17.4}, {"step": "CH3O* → CH3* + O*", "rev-vdW-DF2": [-0.94, 1.37, 0.2, 2.6, 4.4], "r²SCAN+rVV10": [-0.96, 1.4, 0.0, 2.4, 4.2], "optB88-vdW": [-1.06, 1.27, 1.3, 3.5, 5.1], "RPBE": [-0.88, 1.46, -0.7, 1.9, 3.7], "bonds_at_the_saddle": "C–O 2.11 Å", "log10_prefactor": 14.7}, {"step": "CH3* → CH2* + H*", "times": "2", "rev-vdW-DF2": [-0.19, 1.27, -0.1, 2.0, 3.5], "r²SCAN+rVV10": [-0.21, 1.28, -0.2, 1.9, 3.4], "optB88-vdW": [-0.19, 1.35, -0.9, 1.3, 2.9], "RPBE": [-0.04, 1.44, -1.8, 0.6, 2.3], "bonds_at_the_saddle": "C–H 1.62 Å", "log10_prefactor": 13.2}, {"step": "CH2* → CH* + H*", "times": "2", "rev-vdW-DF2": [0.4, 1.18, 2.0, 3.9, 5.3], "r²SCAN+rVV10": [0.32, 1.28, 0.9, 3.1, 4.6], "optB88-vdW": [0.4, 1.22, 1.6, 3.6, 5.0], "RPBE": [0.58, 1.36, 0.1, 2.4, 4.0], "bonds_at_the_saddle": "C–H 1.75 Å", "log10_prefactor": 14.3}, {"step": "CH* → C* + H*", "rev-vdW-DF2": [0.66, 1.62, -3.1, -0.2, 1.7], "r²SCAN+rVV10": [0.78, 1.88, -5.8, -2.5, -0.2], "optB88-vdW": [0.62, 1.62, -3.0, -0.2, 1.8], "RPBE": [0.76, 1.75, -4.4, -1.4, 0.8], "bonds_at_the_saddle": "C–H 1.59 Å", "log10_prefactor": 14.0}, {"step": "2 CH* → C2H2*", "times": "1/3", "rev-vdW-DF2": [-0.13, 0.97, 2.0, 3.8, 5.0], "r²SCAN+rVV10": [-0.02, 1.27, -1.2, 1.1, 2.8], "optB88-vdW": [-0.02, 1.03, 1.3, 3.3, 4.6], "RPBE": [-0.18, 0.96, 2.1, 3.9, 5.1], "bonds_at_the_saddle": "C–C 2.19 Å", "log10_prefactor": 12.3}, {"step": "C2H2* → CHC* + H*", "times": "1/3", "rev-vdW-DF2": [0.8, 1.63, -2.1, 0.7, 2.7], "r²SCAN+rVV10": [0.99, 1.89, -4.8, -1.6, 0.7], "optB88-vdW": [0.78, 1.61, -1.8, 0.9, 2.8], "RPBE": [0.84, 1.67, -2.4, 0.4, 2.4], "bonds_at_the_saddle": "C–H 1.92 Å", "log10_prefactor": 15.1}, {"step": "CHC* → C2* + H*", "times": "1/6", "rev-vdW-DF2": [0.36, 0.9, 5.0, 6.5, 7.5], "r²SCAN+rVV10": [0.37, 0.98, 4.1, 5.8, 6.9], "optB88-vdW": [0.32, 0.86, 5.4, 6.8, 7.8], "RPBE": [0.36, 0.92, 4.8, 6.3, 7.4], "bonds_at_the_saddle": "C–H 1.86 Å", "log10_prefactor": 14.4}, {"step": "CHC* + CH* → CHCHC*", "times": "1/6", "rev-vdW-DF2": [-0.54, 0.82, 3.9, 5.4, 6.5], "r²SCAN+rVV10": [-0.48, 0.86, 3.4, 5.1, 6.2], "optB88-vdW": [-0.48, 0.84, 3.6, 5.2, 6.3], "RPBE": [-0.64, 0.81, 3.9, 5.5, 6.5], "bonds_at_the_saddle": "C–C 2.09 Å", "log10_prefactor": 12.6}, {"step": "CHCHC* + C2* → CCHCHCC*", "times": "1/6", "rev-vdW-DF2": [-0.45, 1.0, 1.9, 3.8, 5.1], "r²SCAN+rVV10": [-0.57, 1.06, 1.3, 3.3, 4.7], "optB88-vdW": [-0.47, 1.03, 1.6, 3.5, 4.9], "RPBE": [-0.48, 1.1, 0.9, 2.9, 4.4], "bonds_at_the_saddle": "C–C 2.10 Å", "log10_prefactor": 12.6}, {"step": "CCHCHCC* + CH* → CHCCHCHCC*", "times": "1/6", "rev-vdW-DF2": [-0.16, 0.93, 2.5, 4.2, 5.4], "r²SCAN+rVV10": [0.11, 1.24, -0.8, 1.4, 3.0], "optB88-vdW": [0.01, 1.03, 1.4, 3.3, 4.6], "RPBE": [-0.15, 0.93, 2.4, 4.1, 5.3], "bonds_at_the_saddle": "C–C 2.32 Å", "log10_prefactor": 12.3}, {"step": "CHCCHCHCC* → cyclo[C(CH)CCCHCH]*", "times": "1/6", "rev-vdW-DF2": [-0.69, 0.93, 2.9, 4.7, 5.9], "r²SCAN+rVV10": [-0.75, 0.95, 2.7, 4.5, 5.8], "optB88-vdW": [-0.69, 0.9, 3.2, 4.9, 6.1], "RPBE": [-0.76, 0.81, 4.2, 5.7, 6.8], "bonds_at_the_saddle": "C–C 2.22 Å", "log10_prefactor": 12.8}, {"step": "cyclo[C(CH)CCCHCH]* + H* → cyclo[C(CH2)CCCHCH]*", "times": "1/6", "rev-vdW-DF2": [-0.18, 1.16, 1.0, 3.2, 4.7], "r²SCAN+rVV10": [-0.19, 1.21, 0.5, 2.7, 4.3], "optB88-vdW": [-0.21, 1.23, 0.3, 2.6, 4.2], "RPBE": [-0.34, 1.24, 0.2, 2.5, 4.1], "bonds_at_the_saddle": "C–H 1.52 Å", "log10_prefactor": 13.4}, {"step": "cyclo[C(CH2)CCCHCH]* + H* → cyclo[C(CH2)CHCCHCH]*", "times": "1/6", "rev-vdW-DF2": [0.14, 0.95, 3.1, 4.9, 6.1], "r²SCAN+rVV10": [0.13, 1.01, 2.5, 4.4, 5.7], "optB88-vdW": [0.17, 0.99, 2.7, 4.5, 5.8], "RPBE": [0.08, 0.99, 2.7, 4.6, 5.8], "bonds_at_the_saddle": "C–H 1.73 Å", "log10_prefactor": 13.3}, {"step": "cyclo[C(CH2)CHCCHCH]* + H* → cyclo[C(CH3)CHCCHCH]*", "times": "1/6", "rev-vdW-DF2": [-0.25, 0.9, 3.5, 5.3, 6.6], "r²SCAN+rVV10": [-0.27, 0.99, 2.6, 4.5, 5.9], "optB88-vdW": [-0.3, 0.8, 4.6, 6.2, 7.3], "RPBE": [-0.7, 0.58, 6.9, 8.1, 9.0], "bonds_at_the_saddle": "C–H 2.04 Å", "log10_prefactor": 13.2}, {"step": "cyclo[C(CH3)CHCCHCH]* + H* → (MeCp)*", "times": "1/6", "rev-vdW-DF2": [-0.31, 0.94, 3.3, 4.9, 6.1], "r²SCAN+rVV10": [-0.33, 0.99, 2.8, 4.5, 5.8], "optB88-vdW": [-0.29, 1.06, 2.0, 3.9, 5.2], "RPBE": [-0.29, 1.08, 1.7, 3.7, 5.1], "bonds_at_the_saddle": "C–H 1.68 Å", "log10_prefactor": 13.2}, {"step": "Al* + (MeCp)* → Al(MeCp)*", "times": "7/6", "note": "Its top is the highest of several saddles.", "rev-vdW-DF2": [0.02, 0.65, 5.4, 6.6, 7.5], "r²SCAN+rVV10": [-0.04, 0.72, 4.7, 6.0, 7.0], "optB88-vdW": [0.05, 0.67, 5.2, 6.4, 7.3], "RPBE": [-0.08, 0.69, 5.0, 6.2, 7.2], "bonds_at_the_saddle": "Al–C 2.50 Å", "log10_prefactor": 12.4}, {"step": "Al(MeCp)* → Al(MeCp)(g)", "times": "7/6", "rev-vdW-DF2": [1.91, 1.91, -2.3, 1.0, 3.4], "r²SCAN+rVV10": [2.24, 2.24, -5.8, -1.8, 0.9], "optB88-vdW": [1.84, 1.84, -1.5, 1.7, 3.9], "RPBE": [1.17, 1.17, 5.5, 7.5, 8.9], "log10_prefactor": 17.8}, {"step": "C* + O* → CO*", "note": "Its lowest proposed path had no saddle. Any further barrier is the height of a pose on that path over the lowest one.", "rev-vdW-DF2": [1.55, 1.91, -7.2, -3.6, -1.0], "r²SCAN+rVV10": [1.75, 2.09, -9.1, -5.2, -2.4], "optB88-vdW": [1.76, 2.06, -8.8, -4.9, -2.1], "RPBE": [1.1, 1.78, -5.8, -2.4, 0.0], "log10_prefactor": 13.2}, {"step": "CO* → CO(g)", "rev-vdW-DF2": [1.08, 1.08, 4.8, 6.6, 7.9], "r²SCAN+rVV10": [1.06, 1.06, 5.0, 6.8, 8.1], "optB88-vdW": [1.03, 1.03, 5.3, 7.0, 8.3], "RPBE": [0.66, 0.66, 9.3, 10.3, 11.1], "log10_prefactor": 16.1}, {"step": "2 H* → H2*", "times": "35/12", "note": "Its top is the highest of several saddles.", "rev-vdW-DF2": [0.5, 1.0, 2.9, 4.7, 6.0], "r²SCAN+rVV10": [0.6, 1.1, 1.8, 3.8, 5.2], "optB88-vdW": [0.48, 1.07, 2.1, 4.1, 5.5], "RPBE": [0.38, 1.03, 2.6, 4.5, 5.8], "bonds_at_the_saddle": "H–H 1.08 Å", "log10_prefactor": 13.5}, {"step": "H2* → H2(g)", "times": "35/12", "rev-vdW-DF2": [0.06, 0.06, 11.4, 11.4, 11.3], "r²SCAN+rVV10": [0.05, 0.05, 11.5, 11.4, 11.4], "optB88-vdW": [0.07, 0.07, 11.3, 11.3, 11.2], "RPBE": [-0.01, 0.0, 12.1, 11.9, 11.8], "log10_prefactor": 11.9}, {"step": "Zr* → Zr(s)", "reaction_energy_eV": {"rev-vdW-DF2": -0.55, "r²SCAN+rVV10": -0.43, "optB88-vdW": -0.56, "RPBE": -0.34}}, {"step": "1/3 Zr(s) + Al* → 1/3 ZrAl3(s)", "times": "3", "reaction_energy_eV": {"rev-vdW-DF2": -0.68, "r²SCAN+rVV10": -0.76, "optB88-vdW": -0.66, "RPBE": -0.64}}]}, {"dose": "Al(CH3CH(CH2)CH3)3", "sum": "25/6 Al(CH3CH(CH2)CH3)3(g) → 25/6 Al* + 25/4 CH3CH(CH3)CH3(g) + 25/4 CH3C(CH2)CH3(g)", "steps": [{"step": "Al(CH3CH(CH2)CH3)3(g) → Al(CH3CH(CH2)CH3)* + 2 CH3CH(CH2)CH3*", "times": "25/6", "note": "No minimum was found for Al(CH3CH(CH2)CH3)3*, whose pieces stand for it.", "rev-vdW-DF2": [-1.81, 0.0, 4.8, 4.7, 4.7], "r²SCAN+rVV10": [-1.8, 0.0, 4.8, 4.7, 4.7], "optB88-vdW": [-1.82, 0.0, 4.8, 4.7, 4.7], "RPBE": [-0.52, 0.0, 4.8, 4.7, 4.2]}, {"step": "Al(CH3CH(CH2)CH3)* → Al* + CH3CH(CH2)CH3*", "times": "25/6", "rev-vdW-DF2": [0.05, 0.84, 3.9, 5.4, 6.5], "r²SCAN+rVV10": [0.07, 0.84, 3.9, 5.4, 6.5], "optB88-vdW": [0.05, 0.87, 3.5, 5.1, 6.2], "RPBE": [0.09, 0.85, 3.8, 5.3, 6.4], "bonds_at_the_saddle": "Al–C 2.17 Å", "log10_prefactor": 12.8}, {"step": "CH3CH(CH2)CH3* → CH3C(CH2)CH3* + H*", "times": "25/4", "rev-vdW-DF2": [0.12, 0.92, 4.3, 5.8, 6.8], "r²SCAN+rVV10": [0.18, 0.95, 4.0, 5.5, 6.6], "optB88-vdW": [0.1, 0.98, 3.6, 5.2, 6.3], "RPBE": [0.35, 1.18, 1.6, 3.5, 4.9], "bonds_at_the_saddle": "C–H 1.64 Å", "log10_prefactor": 13.8}, {"step": "CH3CH(CH2)CH3* + H* → CH3CH(CH3)CH3*", "times": "25/4", "rev-vdW-DF2": [-0.19, 1.22, -0.1, 2.2, 3.9], "r²SCAN+rVV10": [-0.19, 1.24, -0.3, 2.0, 3.7], "optB88-vdW": [-0.19, 1.27, -0.7, 1.7, 3.4], "RPBE": [-0.38, 1.18, 0.4, 2.6, 4.2], "bonds_at_the_saddle": "C–H 1.61 Å", "log10_prefactor": 12.9}, {"step": "CH3CH(CH3)CH3* → CH3CH(CH3)CH3(g)", "times": "25/4", "rev-vdW-DF2": [0.36, 0.36, 11.7, 12.2, 12.5], "r²SCAN+rVV10": [0.34, 0.34, 11.9, 12.3, 12.6], "optB88-vdW": [0.43, 0.43, 10.9, 11.5, 11.9], "RPBE": [-0.14, 0.0, 13.0, 13.1, 13.1], "log10_prefactor": 15.3}, {"step": "CH3C(CH2)CH3* → CH3C(CH2)CH3(g)", "times": "25/4", "rev-vdW-DF2": [0.89, 0.89, 8.5, 10.0, 11.1], "r²SCAN+rVV10": [0.87, 0.87, 8.6, 10.1, 11.2], "optB88-vdW": [0.96, 0.96, 7.7, 9.4, 10.6], "RPBE": [0.07, 0.07, 13.0, 13.1, 13.1], "log10_prefactor": 17.8}]}]}, "competing_reactions": {"fastest_steps_of_each_reactant_and_ligand": {"Zr(CH3O)(MeCp)2(CH3)*": [{"step": "Zr(CH3O)(MeCp)2(CH3)* → Zr(CH3O)(MeCp)2* + CH3*", "values": "as above"}, {"step": "Zr(CH3O)(MeCp)2(CH3)* → Zr(CH3O)(MeCp)2(CH3)(g)", "rev-vdW-DF2": [1.31, 1.31, 7.0, 9.2, 10.7], "r²SCAN+rVV10": [1.42, 1.42, 5.7, 8.2, 9.9], "optB88-vdW": [1.47, 1.47, 5.2, 7.8, 9.5], "RPBE": [-0.22, 0.0, 13.0, 13.1, 13.1], "log10_prefactor": 20.7}, {"step": "Zr(CH3O)(MeCp)2(CH3)* → Zr(CH3O)(MeCp)2(CH2)* + H*", "rev-vdW-DF2": [-0.68, 0.66, 7.1, 8.0, 8.7], "r²SCAN+rVV10": [-0.76, 0.71, 6.5, 7.6, 8.3], "optB88-vdW": [-0.64, 0.72, 6.3, 7.4, 8.2], "RPBE": [-0.36, 0.89, 4.6, 6.0, 7.0], "bonds_at_the_saddle": "C–H 1.53 Å", "log10_prefactor": 13.8}], "CH3*": [{"step": "CH3* → CH2* + H*", "values": "as above"}, {"step": "CH3* → CH3(g)", "rev-vdW-DF2": [2.19, 2.19, -6.6, -2.8, -0.2], "r²SCAN+rVV10": [2.03, 2.03, -5.0, -1.5, 1.0], "optB88-vdW": [2.19, 2.19, -6.7, -2.8, -0.2], "RPBE": [1.84, 1.84, -3.0, 0.2, 2.4], "log10_prefactor": 16.4}], "(MeCp)*": [{"step": "(MeCp)* → cyclo[C(CH3)CHCCHCH]* + H*", "rev-vdW-DF2": [0.31, 1.25, 1.3, 3.3, 4.7], "r²SCAN+rVV10": [0.33, 1.31, 0.6, 2.7, 4.2], "optB88-vdW": [0.29, 1.35, 0.2, 2.4, 4.0], "RPBE": [0.29, 1.37, 0.0, 2.2, 3.8], "bonds_at_the_saddle": "C–H 1.68 Å", "log10_prefactor": 14.3}, {"step": "(MeCp)* → cyclo[C(CH2)CHCHCHCH]* + H*", "rev-vdW-DF2": [0.3, 1.28, 0.4, 2.4, 3.9], "r²SCAN+rVV10": [0.33, 1.39, -0.8, 1.5, 3.1], "optB88-vdW": [0.32, 1.3, 0.2, 2.3, 3.7], "RPBE": [0.45, 1.47, -1.6, 0.8, 2.5], "bonds_at_the_saddle": "C–H 1.76 Å", "log10_prefactor": 13.7}], "CH3O*": [{"step": "CH3O* → CH3* + O*", "values": "as above"}, {"step": "CH3O* → HCHO* + H*", "rev-vdW-DF2": [0.87, 1.99, -6.6, -3.3, -0.9], "r²SCAN+rVV10": [0.98, 2.09, -7.7, -4.2, -1.7], "optB88-vdW": [0.82, 2.03, -7.1, -3.7, -1.2], "RPBE": [0.85, 2.1, -7.8, -4.3, -1.8], "bonds_at_the_saddle": "C–H 1.74 Å", "log10_prefactor": 14.2}], "CH3CH(CH2)CH3*": [{"step": "CH3CH(CH2)CH3* → CH3C(CH2)CH3* + H*", "values": "as above"}]}, "the_precursor_alone": {"about": "One dose and purge of the precursor on the clean face at 400 °C, in rev-vdW-DF2's simulation.", "gases_given_off_less_taken_up_per_nm2": {"H2(g)": 5.3, "Zr(CH3O)(MeCp)2(CH3)(g)": -1.0, "cyclo[C(CH2)CHCHCHCH](g)": 0.027, "CH4(g)": 0.018, "Al(MeCp)(g)": 0.0056}, "left_on_each_nm2": {"O*": 1.0, "Zr(cyclo[C(CH2)CHCHCHCH])*": 1.0, "cyclo[C(CH)CCCHCH]*": 0.92, "C*": 0.45, "cyclo[CCCCHCH]*": 0.33, "Al*": 0.2}, "one_of_its_routes": "Zr(CH3O)(MeCp)2(CH3)(g) → Zr(cyclo[C(CH2)CHCHCHCH])* + cyclo[C(CH)CCCHCH]* + 2/5 cyclo[CCCCHCH]* + 51/10 H2(g) + O*", "steps": [{"step": "Zr(CH3O)(MeCp)2(CH3)(g) → Zr(CH3O)(MeCp)2(CH3)*", "values": "as above"}, {"step": "Zr(CH3O)(MeCp)2(CH3)* → Zr(CH3O)(MeCp)2* + CH3*", "values": "as above"}, {"step": "Zr(CH3O)(MeCp)2* → Zr(CH3O)(MeCp)* + (MeCp)*", "values": "as above"}, {"step": "Zr(CH3O)(MeCp)* → Zr(MeCp)* + CH3O*", "values": "as above"}, {"step": "Zr(MeCp)* → Zr(cyclo[C(CH2)CHCHCHCH])* + H*", "values": "as above"}, {"step": "(MeCp)* → cyclo[C(CH3)CHCCHCH]* + H*", "values": "as above"}, {"step": "cyclo[C(CH3)CHCCHCH]* → cyclo[C(CH2)CHCCHCH]* + H*", "rev-vdW-DF2": [0.25, 1.15, 1.3, 3.1, 4.5], "r²SCAN+rVV10": [0.27, 1.26, 0.1, 2.2, 3.7], "optB88-vdW": [0.3, 1.11, 1.7, 3.5, 4.8], "RPBE": [0.7, 1.28, -0.1, 2.0, 3.5], "bonds_at_the_saddle": "C–H 2.04 Å", "log10_prefactor": 13.3}, {"step": "cyclo[C(CH2)CHCCHCH]* → cyclo[C(CH2)CCCHCH]* + H*", "rev-vdW-DF2": [-0.14, 0.82, 5.6, 6.9, 7.8], "r²SCAN+rVV10": [-0.13, 0.88, 4.9, 6.3, 7.4], "optB88-vdW": [-0.17, 0.82, 5.5, 6.8, 7.8], "RPBE": [-0.08, 0.9, 4.7, 6.1, 7.2], "bonds_at_the_saddle": "C–H 1.73 Å", "log10_prefactor": 14.1}, {"step": "cyclo[C(CH2)CCCHCH]* → cyclo[C(CH)CCCHCH]* + H*", "rev-vdW-DF2": [0.18, 1.34, 0.5, 2.7, 4.3], "r²SCAN+rVV10": [0.19, 1.4, -0.1, 2.2, 3.9], "optB88-vdW": [0.21, 1.44, -0.5, 1.9, 3.6], "RPBE": [0.34, 1.58, -2.0, 0.7, 2.5], "bonds_at_the_saddle": "C–H 1.52 Å", "log10_prefactor": 14.5}, {"step": "CH3O* → CH3* + O*", "values": "as above"}, {"step": "CH3* → CH2* + H*", "times": "2", "values": "as above"}, {"step": "CH2* → CH* + H*", "times": "2", "values": "as above"}, {"step": "2 CH* → C2H2*", "times": "4/5", "values": "as above"}, {"step": "C2H2* → CHC* + H*", "times": "4/5", "values": "as above"}, {"step": "CHC* → C2* + H*", "times": "2/5", "values": "as above"}, {"step": "CHC* + CH* → CHCHC*", "times": "2/5", "values": "as above"}, {"step": "CHCHC* + C2* → CCHCHCC*", "times": "2/5", "values": "as above"}, {"step": "CCHCHCC* → cyclo[CCCCHCH]*", "times": "2/5", "rev-vdW-DF2": [-0.28, 0.64, 5.7, 6.8, 7.6], "r²SCAN+rVV10": [-0.16, 0.81, 3.8, 5.3, 6.4], "optB88-vdW": [-0.21, 0.66, 5.5, 6.6, 7.5], "RPBE": [-0.3, 0.59, 6.1, 7.2, 8.0], "bonds_at_the_saddle": "C–C 2.38 Å", "log10_prefactor": 12.4}, {"step": "2 H* → H2*", "times": "51/10", "values": "as above"}, {"step": "H2* → H2(g)", "times": "51/10", "values": "as above"}]}, "by_thermodynamics": {"about": "Each reactant's most favourable overall reaction by itself or with the film, whatever its rate, among the calculated solids and this network's gases, by rev-vdW-DF2's free energy at 300 °C.", "Zr(CH3O)(MeCp)2(CH3)": {"reaction": "54/13 ZrAl3(s) + Zr(CH3O)(MeCp)2(CH3)(g) → 1/3 Al2O3(s) + 2.949 Al4C3(s) + 67/13 ZrC(s) + 10 H2(g)", "electronic energy, and free energy at 200, 300 and 400 °C with each gas at 1 bar, in eV": {"rev-vdW-DF2": [-5.54, -12.14, -13.01, -13.91], "r²SCAN+rVV10": [-6.08, -12.68, -13.55, -14.45], "optB88-vdW": [-7.47, -14.07, -14.94, -15.84], "RPBE": [-0.17, -6.77, -7.64, -8.54]}, "agreement": "The functionals agree on the sign at 300 °C, where they differ by up to 7.30 eV, or 59% of its mean size."}, "Al(CH3CH(CH2)CH3)3": {"reaction": "45/13 ZrAl3(s) + Al(CH3CH(CH2)CH3)3(g) → 37/13 Al4C3(s) + 45/13 ZrC(s) + 27/2 H2(g)", "electronic energy, and free energy at 200, 300 and 400 °C with each gas at 1 bar, in eV": {"rev-vdW-DF2": [0.77, -8.76, -10.1, -11.49], "r²SCAN+rVV10": [0.85, -8.68, -10.02, -11.41], "optB88-vdW": [-0.81, -10.34, -11.68, -13.07], "RPBE": [4.98, -4.55, -5.89, -7.28]}, "agreement": "The functionals agree on the sign at 300 °C, where they differ by up to 5.79 eV, or 61% of its mean size."}}, "decomposition_in_the_gas": {"method": "Single points in Gaussian bases in our DFT code, on PBE0-D3(BJ) structures, for the single steps that a search with the learned potential OrbMol-v2 found likeliest. Saddles have transition-state theory's rates, and bonds that break without one a ceiling, from rejoining at every collision. The rates are for 10 Pa of the vapour in 100 Pa of N2, and are forward ones alone, so less is lost where the products rejoin. Surfaces, chains and routes of several steps aren't counted, and can be far faster. Against 5 measured rates of silanes' and aluminium alkyls' eliminations at high pressure, the rates were off by a mean factor of 18.1 in ωB97M-V, 19.8 in PBE0-D3(BJ) and 86.0 in r²SCAN-D4. As free-energy barriers, in ωB97M-V, 8 differences between them of over 0.2 eV (0.68 on average) were 29% off, and 100% had the right sign. So ωB97M-V missed our pass mark (tenfold, with differences under 50% off and 85% right in sign). No transition metal's rate was checked, nor the slowing at low pressure. These rates aren't in the simulation.", "Zr(CH3O)(MeCp)2(CH3)": {"fastest_at_400_°C": "Zr(CH3O)(MeCp)2(CH3) → Zr(HCHO)(MeCp)2 + CH4", "log10 of the calculated channels' forward rate per second at 200, 300 and 400 °C": {"ωB97M-V": [-4.4, -1.5, 0.6], "PBE0-D3(BJ)": [-2.4, 0.2, 2.0], "r²SCAN-D4": [-1.9, 0.6, 2.4], "ωB97M(2)": [-3.8, -0.9, 1.0]}}, "Al(CH3CH(CH2)CH3)3": {"fastest_at_400_°C": "Al(CH3CH(CH2)CH3)3 → AlH(CH3CH(CH2)CH3)2 + CH3C(CH2)CH3", "doubts": ["Some of these results are doubtful; see the notes after them."], "log10 of the calculated channels' forward rate per second at 200, 300 and 400 °C": {"ωB97M-V": [1.4, 3.6, 5.1], "PBE0-D3(BJ)": [2.2, 4.3, 5.7], "r²SCAN-D4": [3.6, 5.4, 6.4], "ωB97M(2)": [1.1, 3.3, 4.9], "CCSD(T)": [1.1, 3.3, 4.9]}, "notes_on_the_results": {"doubts": ["This molecule is one of the check's. At 140 °C and high pressure, ωB97M-V's rate for single molecules is 280 times too fast."]}}}}, "simulated_growth": {"about": "Simulated every 25 °C. Growth is the metal's atoms a nm² in the last cycle, and counts from 0.15. It's unlimited, as in chemical vapour deposition, if it's over 30 or if a dose of the precursor by itself still deposits over a quarter as much after 200 to 1,900 s of it, on the shared steps, which lack any traps or routes that this cycle's add. That deposit may then still be changing, by tenfold or more. What one reactant deposits otherwise is named at about that share, and etching is a net loss of the metal. Such rates assume an endless supply of gas. Self-limited growth needn't be saturated, since the cycle may clear the residues that stop a reactant by itself. A window is where growth is self-limited, the metal's share of the deposit is within 9 at.% of the film's, the precursor doesn't go on depositing with its residues, and no foreign solid is named. One is named only if it's favoured at the end of every dose (in unlimited growth, of the precursor's), among the elements and the incomplete set of compounds, nearly all binary, that were calculated. The face also has to hold over one atom a nm² of each of its foreign elements, even if only in whole ligands, so a solid may be favoured within a window too. Of several, the one that gains most for each of its atoms is named, though another may be more stable. All four functionals put every checked deposition from a halide, a carbonyl or RuO4 too far uphill, by about half of its enthalpy's mean size, so a lack of growth, or etching, may be false even where they agree.", "doubt": "The precursor's carbon has no sink in the model's main runs, so any that stays shuts the face, and limits the growth by assumption. A lack of deposition by the precursor alone, or a window's upper end, is therefore no sign that it's stable. In the other limit, if its carbon can also become graphite with no barrier, which may be too easy, the precursor alone still stops up to 650 °C in rev-vdW-DF2. Other residues, or fragments that don't reach bare C, can still shut the face, so that is no sign of stability either.", "rev-vdW-DF2": {"outcomes": {"50 to 75 °C": "no growth of ZrAl3, with solid Al2O3 favoured; the co-reactant by itself, from the clean face, goes on depositing its own metal", "100 °C": "no growth of ZrAl3, with solid Al4C3 favoured; the co-reactant by itself, from the clean face, goes on depositing its own metal", "125 °C": "the cycles deposit an excess of the co-reactant's metal, with solid Al4C3 favoured; the co-reactant by itself, from the clean face, goes on depositing its own metal", "150 to 425 °C": "the cycles deposit an excess of the co-reactant's metal, with solid C favoured; the co-reactant by itself, from the clean face, goes on depositing its own metal", "450 to 625 °C": "the cycles deposit an excess of the co-reactant's metal, with solid Al2O3 favoured; the co-reactant by itself, from the clean face, goes on depositing its own metal", "650 °C": "the cycles deposit an excess of the co-reactant's metal, off the film's composition, with solid Al2O3 favoured; the co-reactant by itself, from the clean face, goes on depositing its own metal"}, "°C": [100, 150, 200, 250, 300, 350, 400], "Zr in a cycle": [0, 0, 0, 0, 0, 0, 0], "Al in a cycle": [0.61, 2.5, 7.0, 8.7, 8.2, 84, 1200], "Zr from the precursor alone, with no sink for its carbon": [0, 0, 0, 0, 0, 0, 0], "Zr from the precursor alone, if its residues can form solids, and its carbon graphite, with no barrier": [0, 0, 0, 0, 0, 0, 0], "atoms from Al(CH3CH(CH2)CH3)3 alone, in one dose after a long exposure of the clean face": [280, 6300, 72000, 530000, 2800000, 7500000, 7200000], "still_changing_in_the_last_cycle": "50, 100, 250 to 300, 425 to 450 and 500 to 625 °C", "C left in broken ligands by its first dose": [0.99, 6.4, 12, 13, 14, 14, 14], "at_100_°C_where_the_cycles_give_no_growth": {"left_on_each_nm2": {"Al*": 9.4, "Zr(MeCp)*": 2.5, "Al(CH3CH(CH2)CH3)*": 2.0, "Al(CH3CH(CH2)CH3)(CH3O)*": 0.81}}}, "r²SCAN+rVV10": {"outcomes": {"50 to 125 °C": "no growth of ZrAl3, with solid Al2O3 favoured; the co-reactant by itself, from the clean face, goes on depositing its own metal", "150 to 200 °C": "the cycles deposit an excess of the co-reactant's metal, with solid Al2O3 favoured; the co-reactant by itself, from the clean face, goes on depositing its own metal", "225 to 275 °C": "the cycles deposit an excess of the co-reactant's metal, with solid C favoured; the co-reactant by itself, from the clean face, goes on depositing its own metal", "300 to 650 °C": "the cycles deposit an excess of the co-reactant's metal, with solid Al2O3 favoured; the co-reactant by itself, from the clean face, goes on depositing its own metal"}, "°C": [100, 150, 200, 250, 300, 350, 400], "Zr in a cycle": [0, 0, 0, 0, 0, 0, 0], "Al in a cycle": [0.28, 1.2, 2.6, 16, 35, 16, 120], "Zr from the precursor alone, with no sink for its carbon": [0, 0, 0, 0, 0, 0, 0], "Zr from the precursor alone, if its residues can form solids, and its carbon graphite, with no barrier": [0, 0, 0, 0, 0, 0, 0], "atoms from Al(CH3CH(CH2)CH3)3 alone, in one dose after a long exposure of the clean face": [55, 1500, 21000, 180000, 1100000, 4700000, 7200000], "still_changing_in_the_last_cycle": "125, 250 to 375, 475 and 550 to 650 °C", "C left in broken ligands by its first dose": [0.73, 2.3, 9.3, 11, 15, 14, 14], "at_125_°C_where_the_cycles_give_no_growth": {"left_on_each_nm2": {"Al*": 4.4, "Zr(MeCp)*": 2.5, "Al(CH3CH(CH2)CH3)(CH3O)*": 1.3, "H*": 1.1}}}, "optB88-vdW": {"outcomes": {"50 to 150 °C": "no growth of ZrAl3, with solid Al2O3 favoured; the co-reactant by itself, from the clean face, goes on depositing its own metal", "175 °C": "the cycles deposit an excess of the co-reactant's metal, with solid Al2O3 favoured; the co-reactant by itself, from the clean face, goes on depositing its own metal", "200 to 350 °C": "the cycles deposit an excess of the co-reactant's metal, with solid C favoured; the co-reactant by itself, from the clean face, goes on depositing its own metal", "375 °C": "no growth of ZrAl3, with solid C favoured; the co-reactant by itself, from the clean face, goes on depositing its own metal", "400 °C": "the cycles deposit an excess of the co-reactant's metal, with solid C favoured; the co-reactant by itself, from the clean face, goes on depositing its own metal", "425 °C": "the cycles deposit an excess of the co-reactant's metal, with solid Al4C3 favoured; the co-reactant by itself, from the clean face, goes on depositing its own metal", "450 to 650 °C": "the cycles deposit an excess of the co-reactant's metal, with solid Al2O3 favoured; the co-reactant by itself, from the clean face, goes on depositing its own metal"}, "°C": [100, 150, 200, 250, 300, 350, 400], "Zr in a cycle": [0, 0, 0, 0, 0, 0, 0], "Al in a cycle": [0.09, 0.91, 1.8, 8.3, 1.7, 1.7, 1300], "Zr from the precursor alone, with no sink for its carbon": [0, 0, 0, 0, 0, 0, 0], "Zr from the precursor alone, if its residues can form solids, and its carbon graphite, with no barrier": [0, 0, 0, 0, 0, 0, 0], "atoms from Al(CH3CH(CH2)CH3)3 alone, in one dose after a long exposure of the clean face": [42, 1100, 15000, 120000, 720000, 3200000, 7200000], "still_changing_in_the_last_cycle": "125, 250 to 300, 350, 400 to 425 and 500 to 650 °C", "C left in broken ligands by its first dose": [0.38, 2.5, 9.0, 12, 15, 15, 14], "at_375_°C_where_the_cycles_give_no_growth": {"left_on_each_nm2": {"Al*": 13, "O*": 2.1, "Zr(cyclo[C(CH2)CHCHCHCH])*": 1.9, "CCC*": 0.86}, "most_limiting_step": "Zr(cyclo[C(CH3)CHCCHCH])* → Zr* + cyclo[C(CH3)CHCCHCH]*, in the dose and purge of Al(CH3CH(CH2)CH3)3. Its barrier on the bare face is 2.30 eV. Made ten times faster both ways, it raises the growth a few cycles later from 0.00026 to 0.0022, the most of 21 tried that pile up no residue. Over the last 20 of 200 more cycles the mean growth is 0.0017 with that haste, and 0.0003 without. It makes a bare adatom, which real growth may not need."}}, "RPBE": {"outcomes": {"50 to 125 °C": "no growth of ZrAl3", "150 to 175 °C": "no growth of ZrAl3; the co-reactant by itself, from the clean face, goes on depositing its own metal", "200 to 650 °C": "the cycles deposit an excess of the co-reactant's metal; the co-reactant by itself, from the clean face, goes on depositing its own metal"}, "°C": [100, 150, 200, 250, 300, 350, 400], "Zr in a cycle": [0, 0, 0, 0, 0, 0, 0], "Al in a cycle": [0, 0.21, 2.8, 23, 140, 600, 2200], "Zr from the precursor alone, with no sink for its carbon": [0, 0, 0, 0, 0, 0, 0], "Zr from the precursor alone, if its residues can form solids, and its carbon graphite, with no barrier": [0, 0, 0, 0, 0, 0, 0], "atoms from Al(CH3CH(CH2)CH3)3 alone, in one dose after a long exposure of the clean face": [0, 0.21, 2.8, 23, 140, 600, 2200], "C left in broken ligands by its first dose": [0, 0, 0, 0, 0, 0, 0], "at_175_°C_where_the_cycles_give_no_growth": {"left_on_each_nm2": {"Al*": 12}}}, "rev-vdW-DF2, if every adsorbate crowds every other": {"50 °C": "no growth of ZrAl3; the co-reactant by itself, from the clean face, goes on depositing its own metal", "75 to 100 °C": "no growth of ZrAl3, with solid Al4C3 favoured; the co-reactant by itself, from the clean face, goes on depositing its own metal", "125 to 150 °C": "the cycles deposit an excess of the co-reactant's metal, with solid Al4C3 favoured; the co-reactant by itself, from the clean face, goes on depositing its own metal", "175 to 400 °C": "the cycles deposit an excess of the co-reactant's metal, with solid Al2O3 favoured; the co-reactant by itself, from the clean face, goes on depositing its own metal", "425 to 450 °C": "no growth of ZrAl3, with solid C favoured; the co-reactant by itself, from the clean face, goes on depositing its own metal", "475 to 575 °C": "the cycles deposit an excess of the co-reactant's metal, with solid Al2O3 favoured; the co-reactant by itself, from the clean face, goes on depositing its own metal", "600 to 650 °C": "the cycles deposit an excess of the co-reactant's metal, with solid Al2O3 favoured; the co-reactant by itself, from the clean face, goes on depositing its own metal; the precursor by itself deposits more if its residues can form ZrC"}}, "one_simulated_cycle": {"about": "Cycle 100 of rev-vdW-DF2's simulation at 400 °C, on each nm². Only the largest amounts are given.", "doses": [{"dose": "Zr(CH3O)(MeCp)2(CH3)", "gases_given_off_less_taken_up": {}, "left_after_its_purge": {"Al*": 10, "O*": 2.3, "Zr(cyclo[C(CH2)CHCHCHCH])*": 2.2, "CCC*": 0.56}, "change_in_solids": {"Al(s)": 0.061}}, {"dose": "Al(CH3CH(CH2)CH3)3", "gases_given_off_less_taken_up": {"CH3C(CH2)CH3(g)": 3600, "H2(g)": 1800, "Al(CH3CH(CH2)CH3)3(g)": -1200, "CH3CH(CH3)CH3(g)": 0.25}, "left_after_its_purge": {"Al*": 10, "O*": 2.3, "Zr(cyclo[C(CH2)CHCHCHCH])*": 2.2, "CCC*": 0.56}, "change_in_solids": {"Al(s)": 1200}}]}, "simulated_window_up_to_400_°C": {"rev-vdW-DF2": "none", "r²SCAN+rVV10": "none", "optB88-vdW": "none", "RPBE": "none", "agreement": "No functional has one.", "rev-vdW-DF2, if every adsorbate crowds every other": "none"}}